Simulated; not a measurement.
{"layers_of": "acac", "formula": "C5H7O2", "series": "Only the coverage changes.", "abbreviations": {"acac": "acetylacetonate, C5H7O2"}, "face": "θ-CuAl₂(101)", "about": "Part of a network of reactions for the thermal atomic layer deposition of CuAl2 on itself. The slab was cut from the crystal at rev-vdW-DF2's lattice (a = 6.044, c = 4.870 Å), and is 6.3 Å thick, with its lowest 42% of atoms held and Al and Cu outermost. In rev-vdW-DF2 its surface energy is 20% above that of the lowest face that was tried, (001), at chemical potentials midway between those of the film's equilibria with its two neighbouring solids. In rev-vdW-DF2's tests of this slab with Cl, CO and an adatom, a finer k-mesh than the energies' moved an energy of adsorption by up to 0.03 eV (2.5%), a wider cell (where the site was the same) by 0.01 eV (1.1%), and more held layers by 0.11 eV (10.4%), where the percentages are of those energies' mean size. By rev-vdW-DF2's static energies this ending would take up more Al even at the film's Al-poor limit, so a lone fragment here binds to a face that would probably be partly covered. The film is taken to be this form of the crystal, though it may grow in another, or be amorphous.", "method": "Plane-wave PAW DFT in our DFT code. rev-vdW-DF2 made the structures and vibrations, from starts that learned potentials proposed, and r²SCAN+rVV10, optB88-vdW and RPBE are single points on those structures. optB88-vdW is close kin to rev-vdW-DF2, so their agreement shows little. RPBE has no dispersion, so it binds large fragments too weakly, to the slab and to each other. A star marks what is adsorbed. Energies are electronic, with no zero-point energy unless they say so. PET-MAD ran with D3 dispersion. The slab is Al48Cu24, with its lowest 30 atoms held, in a cell of 1.41 nm² by 27.5 Å, with a dipole correction. Its k-mesh is 2×2 shifted for structures and 3×3 shifted for energies, which are extrapolated from a Gaussian smearing of 0.2 eV. Each energy had a search for lower electronic states. rev-vdW-DF2's also tested for a magnet, and the other methods have spin only where it found one. Each layer is the lowest that was found with every copy whole and touching the slab, and with no atom of the slab over about 1.8 Å from its site. It has to repeat with the cell, so an order that doesn't fit is missed. Copies may not come within bonding distance, of about 1.25 single bonds, except by metal, Si or B atoms, or as bare P. Nothing here tests a layer against breaking up, or against a compound of the film. The cell holds only a few copies, and some counts can't pack evenly in it. So where the binding jumps, and by how much, depends on the cell as well as on the ligand. ", "known_errors": ["Against 9 binding energies of H, O and small molecules on Ru, Rh and Ir, derived from measurements, the mean absolute error was 0.33 eV (29% of the mean size) in rev-vdW-DF2, 0.49 (43%) in r²SCAN+rVV10, 0.33 (29%) in optB88-vdW and 0.29 (25%) in RPBE. In rev-vdW-DF2, all of them were too strong. RPBE's error is mostly that of NH₃ and two alkanes, which it binds too weakly or not at all. In rev-vdW-DF2, 7 differences between them of over 0.2 eV (0.61 on average) were 25% off, and 100% had the right sign. So rev-vdW-DF2 missed our pass mark (0.2 eV and 25%, with differences under 50% off and 85% right in sign). Trends between faces are barely tested. No measured case had a halogen, a precursor or a large ligand, or was on Mo or a compound.", "Against the 7 densest layers seen in vacuum on Ru and Rh, the mean absolute error was 0.10 of a layer (17% of the mean size) in rev-vdW-DF2, 0.14 (23%) in r²SCAN+rVV10, 0.10 (17%) in optB88-vdW and 0.08 (14%) in RPBE. Ours end where one more molecule binds by under 30 kT, partly at assumed temperatures, and Cl's and Br's were 56% and 31% too dense in rev-vdW-DF2, though slow sticking may limit the measured ones. Against 2 measured falls of binding with coverage on Ru, the mean absolute error was 0.18 eV (41% of the mean size) in rev-vdW-DF2, 0.15 (34%) in r²SCAN+rVV10, 0.18 (40%) in optB88-vdW and 0.07 (16%) in RPBE. So rev-vdW-DF2 met our pass mark (20% in the layers, and 0.2 eV and 50% in the falls). No measured case was of a large ligand, or on Mo or a compound.", "For 42 random fragments and faces, a search twice as long from another seed differed by 0.010 eV a copy on average over 216 counts (4% of their mean change with coverage), and 0.24 at worst, where no atom of the slab had moved by over 0.8 Å. Where one had, it was 0.037 eV a copy on average over 69 counts (11% of their mean change with coverage), and 0.23 at worst.", "In 54 random cases with no spin in the narrower cells, VASP's r²SCAN+rVV10 gave the changes in a copy's mean energy with coverage within 0.011 eV of this program's on average (2.4% of their mean size), and 0.05 eV at worst."], "search": "At each count the learned potential PET-MAD began 80 to 112 relaxations, of ordered and random arrangements and of changes to the lowest. Another learned potential also ranked the lowest, with short anneals. DFT relaxed up to 5 of each count, and a lower one may exist.", "reaction": "5 CH4(g) + 2 H2O(g) → acac* + 8.5 H2(g)", "how_to_read": "A further copy's energy is the mean for those added since the row before. Structures have z from the clean slab's highest atom, and leave out H. Distances between copies leave out H.", "clean_face_in_rev-vdW-DF2": {"sides_Å": [[12.09, 0.0], [-3.02, 11.64]], "repeats_of_its_smallest_cell": 6, "work_function_eV": 4.6, "highest_atoms_Å": "Cu -0.02 5.92 -2.20; Cu 6.03 5.92 -2.20; Cu 3.01 2.04 -2.20; Cu 9.05 2.04 -2.20; Cu 9.05 9.81 -2.20; Cu 3.01 9.81 -2.20; Al 10.03 4.37 -1.84; Al 3.99 4.37 -1.84; Al 0.96 0.49 -1.84; Al 7.01 0.49 -1.84; Al 7.01 8.26 -1.84; Al 0.96 8.26 -1.84; Al 2.02 5.88 -0.70; Al 8.06 5.88 -0.70; Al 5.04 2.00 -0.70; Al 11.09 1.99 -0.70; Al -1.00 9.76 -0.70; Al 5.04 9.76 -0.70; Cu 0.02 4.31 -0.32; Cu 6.06 4.31 -0.31; Cu 3.04 0.43 -0.31; Cu 9.08 0.42 -0.32; Cu 9.08 8.19 -0.32; Cu 3.04 8.19 -0.32; Al 4.68 6.40 0.00; Al -1.36 6.40 0.00; Al 7.71 2.52 0.00; Al 1.66 2.52 0.00; Al 1.66 10.29 0.00; Al 7.71 10.28 0.00"}, "layers": [{"copies": 1, "per_nm²": 0.7, "each_further_copy_eV": {"rev-vdW-DF2": 3.37, "r²SCAN+rVV10": 3.88, "optB88-vdW": 3.08, "RPBE": 5.17, "range": "2.09 eV, 54% of their mean size (0.80 eV without RPBE)", "signs": "agree"}, "in_rev-vdW-DF2": {"copies_by_their_bonds": {"O to 1 Al (×2)": 1}, "bonds_to_the_slab_Å": {"O–Al": "1.85 to 1.87"}, "mean_bader_charge_e": -1.02, "work_function_eV": 3.71, "largest_move_of_a_slab_atom_Å": 0.46, "structure_Å": "C 1.61 7.62 3.13; C 2.03 8.92 2.54; O 1.64 9.13 1.31; C 2.82 9.84 3.24; C 3.28 11.04 2.68; C 4.16 11.97 3.45; O 3.01 11.41 1.47"}}, {"copies": 2, "per_nm²": 1.4, "each_further_copy_eV": {"rev-vdW-DF2": 3.42, "r²SCAN+rVV10": 3.99, "optB88-vdW": 3.09, "RPBE": 5.36, "range": "2.27 eV, 57% of their mean size (0.90 eV without RPBE)", "signs": "agree"}, "mean_of_all_copies_eV": {"rev-vdW-DF2": 3.39, "r²SCAN+rVV10": 3.94, "optB88-vdW": 3.08, "RPBE": 5.26}, "in_rev-vdW-DF2": {"copies_by_their_bonds": {"O to 1 Al (×2)": 2}, "bonds_to_the_slab_Å": {"O–Al": "1.86 to 1.88"}, "to_the_nearest_other_copy_Å": "3.97", "mean_bader_charge_e": -1.05, "work_function_eV": 3.18, "largest_move_of_a_slab_atom_Å": 0.48, "structure_Å": "C 4.75 3.61 3.04; C 5.17 4.93 2.48; O 4.62 5.25 1.34; C 6.10 5.74 3.13; C 6.51 6.99 2.63; C 7.51 7.83 3.35; O 6.08 7.48 1.51; C 7.55 -0.14 3.20; C 7.98 1.16 2.60; O 7.58 1.36 1.38; C 8.79 2.07 3.30; C 9.29 3.25 2.72; C 10.18 4.18 3.48; O 9.05 3.59 1.50"}}, {"copies": 3, "per_nm²": 2.1, "each_further_copy_eV": {"rev-vdW-DF2": 3.7, "r²SCAN+rVV10": 4.21, "optB88-vdW": 3.36, "RPBE": 5.91, "range": "2.55 eV, 59% of their mean size (0.85 eV without RPBE)", "signs": "agree"}, "mean_of_all_copies_eV": {"rev-vdW-DF2": 3.49, "r²SCAN+rVV10": 4.03, "optB88-vdW": 3.17, "RPBE": 5.48}, "in_rev-vdW-DF2": {"copies_by_their_bonds": {"O to 1 Al (×2)": 3}, "bonds_to_the_slab_Å": {"O–Al": "1.86 to 1.89"}, "to_the_nearest_other_copy_Å": "2.96 to 3.53", "mean_bader_charge_e": -1.1, "work_function_eV": 2.82, "largest_move_of_a_slab_atom_Å": 0.66, "structure_Å": "C 7.73 -0.18 3.15; C 8.13 1.13 2.56; O 7.64 1.37 1.38; C 8.99 2.02 3.22; C 9.39 3.24 2.67; C 10.29 4.19 3.41; O 9.05 3.64 1.49; C 5.52 3.67 3.02; C 5.69 5.05 2.46; O 5.03 5.32 1.37; C 6.52 5.98 3.09; C 6.68 7.29 2.63; C 7.57 8.26 3.35; O 6.12 7.74 1.55; C 2.12 4.96 3.57; C 2.11 3.71 2.75; O 2.46 3.85 1.52; C 1.70 2.47 3.29; C 1.60 1.31 2.53; C 1.33 -0.03 3.12; O 1.71 1.32 1.23"}}, {"copies": 4, "per_nm²": 2.8, "each_further_copy_eV": {"rev-vdW-DF2": 3.97, "r²SCAN+rVV10": 4.55, "optB88-vdW": 3.6, "RPBE": 6.19, "range": "2.59 eV, 57% of their mean size (0.95 eV without RPBE)", "signs": "agree"}, "mean_of_all_copies_eV": {"rev-vdW-DF2": 3.61, "r²SCAN+rVV10": 4.16, "optB88-vdW": 3.28, "RPBE": 5.66}, "in_rev-vdW-DF2": {"copies_by_their_bonds": {"O to 1 Al (×2)": 4}, "bonds_to_the_slab_Å": {"O–Al": "1.85 to 1.89"}, "to_the_nearest_other_copy_Å": "2.98 to 3.15", "mean_bader_charge_e": -1.13, "work_function_eV": 2.55, "largest_move_of_a_slab_atom_Å": 0.68, "structure_Å": "C 8.42 12.61 3.65; C 8.36 11.38 2.80; O 8.58 11.58 1.54; C 8.02 10.12 3.32; C 7.79 9.00 2.52; C 7.53 7.64 3.08; O 7.76 9.07 1.22; C 8.17 3.48 4.10; C 8.57 3.45 2.65; O 7.87 2.64 1.90; C 9.55 4.25 2.07; C 10.44 5.19 2.59; C 10.82 5.35 4.02; O 11.07 5.99 1.77; C 1.61 7.47 3.09; C 2.09 8.76 2.53; O 1.54 9.12 1.41; C 3.09 9.52 3.16; C 3.55 10.74 2.65; C 4.61 11.50 3.37; O 3.12 11.27 1.55; C 2.70 -0.18 3.06; C 2.81 1.20 2.48; O 2.08 1.44 1.42; C 3.62 2.16 3.08; C 3.70 3.48 2.63; C 4.55 4.50 3.32; O 3.08 3.91 1.57"}}, {"copies": 5, "per_nm²": 3.6, "each_further_copy_eV": {"rev-vdW-DF2": 4.04, "r²SCAN+rVV10": 4.56, "optB88-vdW": 3.61, "RPBE": 7.04, "range": "3.43 eV, 71% of their mean size (0.95 eV without RPBE)", "signs": "agree"}, "mean_of_all_copies_eV": {"rev-vdW-DF2": 3.7, "r²SCAN+rVV10": 4.24, "optB88-vdW": 3.35, "RPBE": 5.93}, "in_rev-vdW-DF2": {"copies_by_their_bonds": {"O to 1 Al; O to 1 Al and 1 Cu": 2, "O to 1 Al (×2)": 2, "O to 1 Al; O to 2 Al": 1}, "bonds_to_the_slab_Å": {"O–Al": "1.81 to 2.02", "O–Cu": "2.11 to 2.14"}, "to_the_nearest_other_copy_Å": "2.97 to 3.25", "mean_bader_charge_e": -1.22, "work_function_eV": 2.41, "largest_move_of_a_slab_atom_Å": 0.7, "structure_Å": "C 5.09 3.35 2.70; C 5.08 4.81 2.40; O 5.05 5.16 1.13; C 5.23 5.78 3.40; C 5.42 7.14 3.14; C 5.43 8.12 4.27; O 5.56 7.65 1.94; C 2.40 1.17 3.71; C 2.13 2.29 2.75; O 2.05 1.91 1.49; C 2.07 3.62 3.16; C 2.11 4.74 2.32; C 2.04 6.14 2.81; O 2.11 4.59 0.98; C 8.11 12.79 3.81; C 8.32 11.64 2.88; O 8.41 11.94 1.62; C 8.36 10.32 3.35; C 8.42 9.21 2.51; C 8.70 7.85 3.02; O 8.31 9.32 1.21; C 0.07 9.04 3.89; C 1.13 9.56 2.97; O 0.90 9.43 1.71; C 2.28 10.18 3.49; C 3.26 10.77 2.67; C 4.54 11.29 3.22; O 3.12 10.90 1.39; C 8.28 3.37 4.02; C 8.70 3.35 2.58; O 8.04 2.53 1.80; C 9.63 4.21 2.01; C 10.50 5.15 2.56; C 10.84 5.26 4.02; O 11.11 5.99 1.76"}}, {"copies": 6, "per_nm²": 4.3, "mean_of_all_copies_eV": {"rev-vdW-DF2": 4.14, "r²SCAN+rVV10": 4.7, "optB88-vdW": 3.76, "RPBE": 6.35}, "in_rev-vdW-DF2": {"copies_by_their_bonds": {"O to 1 Al": 2, "O to 1 Al (×2)": 2, "O to 1 Al; O to 2 Al": 1, "O to 1 Al; O to 1 Al and 1 Cu": 1}, "bonds_to_the_slab_Å": {"O–Al": "1.82 to 2.15", "O–Cu": "2.19"}, "to_the_nearest_other_copy_Å": "2.51 to 3.06", "mean_bader_charge_e": -1.0, "work_function_eV": 2.95, "largest_move_of_a_slab_atom_Å": 1.43, "structure_Å": "C 10.71 3.50 2.87; C 10.64 2.04 2.77; O 10.60 1.52 1.57; C 10.54 1.25 3.92; C 10.14 -0.08 3.94; C 9.94 -0.81 5.24; O 9.87 -0.78 2.88; C 4.44 3.14 2.17; C 3.16 2.91 2.89; O 2.09 2.78 2.14; C 3.20 2.80 4.27; C 2.12 2.67 5.21; C 2.50 2.38 6.66; O 0.91 2.77 4.92; C 8.00 7.68 3.15; C 8.62 8.81 2.45; O 8.05 9.18 1.30; C 9.66 9.53 3.02; C 10.05 10.79 2.57; C 11.20 11.49 3.18; O 9.40 11.43 1.66; C 6.61 4.81 5.75; C 6.44 5.17 4.28; O 7.19 4.66 3.43; C 5.43 6.17 4.02; C 5.11 6.82 2.84; C 4.30 8.08 2.91; O 5.55 6.44 1.66; C 7.17 1.50 3.98; C 7.10 1.17 2.52; O 7.72 2.00 1.73; C 6.38 0.11 1.97; C 5.54 -0.84 2.55; C 5.36 -1.05 4.03; O 4.83 -1.62 1.78; C -1.10 6.35 4.15; C -0.77 6.56 2.69; O -1.76 6.48 1.85; C 0.49 6.77 2.17; C 1.68 6.16 2.59; C 2.00 5.83 4.00; O 2.51 5.78 1.67"}}], "denser_layers": "With 7 copies DFT's relaxations left no such layer: one of the slab's atoms left its site (5 starts). So the last row is where the search ended, and a real layer may saturate before or after it.", "whether_the_methods_agree_on_further_copies": {"margin_eV": 0.05, "on_each_member's_sign": {"agree": 5, "disagree": 0}, "on_each_pair's_order": {"agree": 8, "disagree": 0, "too_close_to_tell": 2}}, "doubts": ["Some of these results are doubtful; see the notes after them."], "notes_on_the_results": {"doubts": ["With 6 in the cell, atoms of the slab move by up to 1.4 Å, which the listed structures don't show. So those energies include a lifting of atoms or a rebuilding of the face, which wasn't searched for itself. They can lie several eV a cell above the lowest, so no further copy's energy is listed between such a row and the next."]}, "run_times": ["a search for a fragment's layers with the learned potential PET-MAD (184 atoms): 6,364 s on 16 vCPUs (AMD EPYC).", "anneals by molecular dynamics, and relaxations with a learned potential, and not DFT, 7 runs (86 to 170 atoms): 109 to 159 s each on one shared H100.", "relaxations with a learned potential, and not DFT, 7 runs (86 to 170 atoms): 2 to 4 s each on one shared H100.", "rev-vdW-DF2 relaxation of a slab in our DFT code, 31 runs (72 to 170 atoms): 36 to 1,703 s each on 16 vCPUs (AMD EPYC, Intel Xeon).", "rev-vdW-DF2 single point on a slab in our DFT code, with a search for lower electronic states, 8 runs (72 to 156 atoms): 17 to 939 s each on 16 vCPUs (AMD EPYC, Intel Xeon).", "r²SCAN+rVV10 single point on a slab in our DFT code, with a search for lower electronic states, 7 runs (72 to 156 atoms): 147 to 468 s each on 16 vCPUs (AMD EPYC, Intel Xeon).", "optB88-vdW single point on a slab in our DFT code, with a search for lower electronic states, 7 runs (72 to 156 atoms): 40 to 119 s each on 16 vCPUs (AMD EPYC, Intel Xeon).", "RPBE single point on a slab in our DFT code, with a search for lower electronic states, 7 runs (72 to 156 atoms): 37 to 154 s each on 16 vCPUs (AMD EPYC, Intel Xeon)."]}